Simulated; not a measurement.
{"formula": "HfNiSi3", "space_group": "Cmmm", "property": "plasma frequency and Fermi velocity", "method": {"name": "r²SCAN", "program": "The DFT code and BoltzTraP2 26.3.1", "known_error": "In our tests on 28 metals, its plasma frequencies missed the measured ones by 13% in the median and were mostly too high, most of all in the magnets Fe and FeSn, at 1.7 and 2.6 times the measured."}, "notes": ["BoltzTraP2 interpolated the bands from 1656 irreducible k-points. The sums over the Fermi surface are at 300 K, without spin–orbit coupling. The plasma frequency is Drude's, unscreened. All electrons are taken to have one mean free path λ, which isn't calculated. Correlations that make electrons heavier are left out."], "values": {"plasma_frequency_eV": 3.45, "rms_fermi_velocity_1e5_m_per_s": 6.25, "resistivity_times_mean_free_path_1e-16_ohm_m2": 27.4, "lowest_plasma_frequency_eV": 2.31, "highest_plasma_frequency_eV": 4.01, "resistivity_times_mean_free_path_along_best_axis_1e-16_ohm_m2": 20.5, "resistivity_times_mean_free_path_along_worst_axis_1e-16_ohm_m2": 51.6}, "structure": {"cell": {"a": 3.881, "b": 20.125, "c": 3.762}, "sites": [["Hf", "4i", 0, 0.1731, 0], ["Ni", "4j", 0, 0.3864, 0.5], ["Si", "4i", 0, 0.4422, 0], ["Si", "4j", 0, 0.0584, 0.5], ["Si", "4j", 0, 0.2797, 0.5]], "relaxed_in": "r²SCAN", "starting_structure": "a calculated one from the Open Quantum Materials Database"}, "ground_state": {"method": "r²SCAN", "program": "dft", "energy_above_hull_meV_per_atom": 31, "magnetic_order": "none"}, "notes_on_the_results": {"notes": ["The plasma frequency is 4.01 eV along a, 3.77 along c and 2.31 along b, with a root mean square of 3.45. On their own k-mesh, these sums have 0.17 states per eV and atom at the Fermi level.", "The resistivity times λ is 20.5 × 10⁻¹⁶ Ω m² along a, 24.2 along c and 51.6 along b, with a harmonic mean of 27.4."]}, "run_times": {"this_property": ["r²SCAN single point with band energies (10 atoms, 280 k-points, bands at 102 k-points): 33 s on 4 vCPUs (Intel Xeon).", "r²SCAN single point with band energies, 6 runs (10 atoms, 280 k-points): from 7 s (bands at 265 k-points) to 26 s (bands at 320 k-points) on 16 vCPUs, summing to 91 s.", "BoltzTraP2, band interpolation and Boltzmann transport, 4 runs (10 atoms): from 4 s (4 bands, 102 irreducible k-points) to 16 s (5 bands, 1,656 irreducible k-points) on 4 vCPUs, summing to 30 s.", "Together these used 28 vCPU-minutes."]}}